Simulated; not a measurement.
{"property": "core-level binding energies and their shifts (XPS)", "surface": "α-cristobalite SiO₂(101) with 4.9 single silanols per nm²", "species": "What this step leaves on the surface.", "step": "Next cycle's ligand exchange, on α-cristobalite SiO₂(101) with 4.9 single silanols per nm²: first GaMe₃ binds at O–H and loses Me as CH₄; then H₂O replaces the grafted group's Me with OH, releasing CH₄ (twice); and in this step HfCl₄ binds at the grafted group's O–H and loses Cl as HCl", "equation": "Ga–O–H* + HfCl₄ → Ga–O–HfCl₃* + HCl", "notation": "A star marks what is bound to the surface. The atoms before a grafted atom count the surface's hydrogens that its ligands have taken, and it may be bonded to more. Me is methyl.", "molecules": ["GaMe₃, trimethylgallium (TMGa)", "H₂O, water", "HfCl₄, hafnium tetrachloride", "HCl, hydrogen chloride"], "structure_from": "r²SCAN+rVV10 in our DFT code relaxed it, after a search with a learned potential. Nothing here shows that the step occurs, and the product may have lower forms.", "series": ["Core levels after a step on α-cristobalite SiO₂(101) with 4.9 single silanols per nm²: first GaMe₃ binds at O–H and loses Me as CH₄; then H₂O replaces the grafted group's Me with OH, releasing CH₄ (twice); and in this step MCl₄ binds at the grafted group's O–H and loses Cl as HCl, changing the central atom M", "Core levels after a step on α-cristobalite SiO₂(101) with 4.9 single silanols per nm²: first GaMe₃ binds at O–H and loses Me as CH₄; then H₂O replaces the grafted group's Me with OH, releasing CH₄ (twice); and in this step HfL₄ binds at the grafted group's O–H and loses L as HL, changing the ligand L", "Core levels after a step on α-cristobalite SiO₂(101) with 4.9 single silanols per nm², at a grafted M–OH: HfCl₄ binds at O–H and loses Cl as HCl, changing the hydroxide or amide that is grafted beneath"], "slab": "The slab was cut from the bulk crystal, with two sheets of tetrahedra. Its lowest layers are held at the bulk's places, and their cut bonds are capped with H. Its top was annealed with the learned potential PET-MAD-S 1.6, and r²SCAN+rVV10 then chose among several forms. Here its cell has 66 O, 32 Si, 16 H, Ga, Hf and 3 Cl in all, on 1.63 nm², which makes 0.61 of the added species per nm².", "definition": "A binding energy is the energy that takes one electron out of that atom's core shell, with the other electrons relaxed and the nuclei held, as in the main line of an X-ray photoelectron spectrum (XPS). It counts from the clean face's vacuum level, with the substrate's own lines held where they are on the clean face, as spectra are aligned in practice. A measured spectrum counts from the sample's Fermi level, and so lies several eV lower, so it's the distances between the lines here, the substrate's included, that compare with one. A shift is this line less the other, so that a positive one is a higher binding energy. Its initial-state part is the change in the depth of the shell's Kohn–Sham level without a hole, and its final-state part is the rest, which is negative where the hole is better screened. Satellites, multiplets and vibrations are left out.", "method": "Plane-wave PAW DFT in VASP 6.6.1, in r²SCAN, HSE06 and PBEsol, all on that one structure, with a cutoff of 450 eV, real-space projectors, Gaussian smearing of 0.05 eV, the Γ point, and the Coulomb kernel cut off across the vacuum. The PAW files are O, Si_GW, H, Ga_d, Hf_sv_GW and Cl_GW. Each energy is the difference of two self-consistent total energies, with and without the hole (ΔSCF). The hole is spherical and has no spin, and the rest of the core is frozen. The runs have no spin. The electron leaves the slab. Our own classical correction turns the thin slab, with a hole in every cell, into a thick solid with one hole. It treats the hole as a charge in a layered dielectric (after Komsa and Pasquarello, Phys. Rev. Lett. 110, 095505, 2013), whose permittivity is the slab's own answer to a field in r²SCAN. With a hole the bands' fillings are held, with few or no empty bands, so VASP's warnings of too few bands and of their order are expected. The energy is minimised until a step gains under 3 meV, or for at most 16 steps (twice, if those still gain over 30), in PBEsol from the ground state's orbitals, and then in each other functional from the last one's. That aims at the state which grows out of the ground state, though where the hole pulls an empty level down, electrons can drift into it. Charges are Bader's, from critic2, and count the hole's own. They're only a rough guide to a shift, since a hole makes its atom's basin swell, and the border between two atoms of one element moves easily. So a species' gain of Bader electrons overstates what the hole draws from the slab, most of all where its atom is bonded to the surface. A bond here is a distance within about 0.4 Å of the sum of two covalent radii.", "scale": "The calculation gives only differences, so each functional is made to match one measured line of each element, which no shift depends on: Ga 2p3/2 at 1116.4 eV from the Fermi level in gallium (as given by the X-Ray Data Booklet), with HSE06 made to match r²SCAN on GaMe3 gas instead; Hf 4f7/2 at 14.2 eV from the Fermi level in hafnium (as given by the X-Ray Data Booklet), with HSE06 made to match r²SCAN on HfCl4 gas instead; Cl 2p3/2 at 207.39 eV in HCl gas (as given by Beach, 1985); O 1s at 539.9 eV in H2O gas (as given by Ozaki et al., 2016); Si 2p3/2 at 107.1 eV in SiH4 gas (our estimate from the 107.3 eV that Ozaki et al., 2016 give for Si 2p, which we take for the doublet's centre). ", "known_errors": "Our lab check was on OH, water and small molecules on oxides, half of them on TiO₂. r²SCAN missed 14 measured shifts between two lines of one element in one sample by 0.30 eV on average, or 11% of their mean size (HSE06 by 0.31 eV and PBEsol by 0.29 eV), and by 1.1 at most, and had the right sign in 14 of the 14 of 0.2 eV or more. It missed 4 distances between lines of unlike elements by 0.34 eV on average, or 0.16% (HSE06 by 0.26 eV and PBEsol by 0.53 eV), and by 0.5 at most. That met our own marks. It had no case like this one, with such a species on this sort of substrate, so these values' errors may be larger. A transition metal's own line in a compound is less sure: r²SCAN missed 6 measured shifts of Ti, Cr, Fe and Co between gases by 0.45 eV on average, or 18% (HSE06 by 0.30 eV). The scale of Ga and Hf is set in a metallic crystal, and carries over to other materials less well. On such scales r²SCAN's binding energies of gases were off from measurements by -0.1 to +0.1 eV for Sn, -1.2 to -0.3 eV for Ti, -1.1 to -0.3 eV for Cr, +0.3 to +0.4 eV for Fe and +0.2 to +0.9 eV for Co (at most 0.3%), and no other element was tested. A distance between such a line and another element's has that error too, and shifts between like compounds should be surer. On the molecules by which we chose the PAW files, r²SCAN's shifts differed on average from those of all-electron PySCF, whose whole core relaxes, by 0.04 eV for Ga (2%; 4 molecules; 0.29 eV in the final-state part alone), 0.04 eV for Hf (2%; 3 molecules; 0.25 eV in the final-state part alone), 0.09 eV for Cl (3%; 7 molecules; 0.03 eV in the final-state part alone), 0.03 eV for O (2%; 8 molecules; 0.05 eV in the final-state part alone) and 0.18 eV for Si (7%; 6 molecules; 0.11 eV in the final-state part alone). In tests on a few insulators and semiconductors, a line moved by 0.03 eV on average and 0.16 at most with the holes twice as far apart, at the same coverage (21 holes, in PBEsol); by 0.03 eV on average and 0.10 at most with a thicker slab (9 holes, in PBEsol); by 0.01 eV on average and 0.08 at most with a finer k-mesh (15 holes, in PBEsol); by 0.03 eV on average and 0.13 at most with a cutoff of 600 eV and exact projectors (9 holes, in r²SCAN). Between our thin slabs of one compound, the distance of the substrate's own lines from each other varies by up to about 0.4 eV (0.7 in SrTiO₃). No shift of a surface species from a free molecule was checked against measurements, and such a one also has the error of the face's vacuum level. The lines are for this coverage, and include the field of the species in the other cells. In three PBEsol tests outside metals, a quarter of the coverage moved a line by 0.14 to 0.37 eV, or 14 to 27% of the species' change to the vacuum level. A line also depends on its structure: bonds 0.02 Å shorter moved one molecule's Hf 4f by 0.22 eV.", "substrate": {"about": "Its own lines are of a hole on one atom near the clean slab's middle, which is only 4 Å under its outermost atoms, moved by their initial-state shifts to the mean of that element's atoms there.", "binding_energy_eV": {"Si 2p3/2": {"r²SCAN": 108.64, "HSE06": 108.69, "PBEsol": 108.4}, "O 1s": {"r²SCAN": 537.97, "HSE06": 537.95, "PBEsol": 537.94}}, "electronic_permittivity_in_the_slab's_middle_in_r²SCAN": 2.2, "change_of_the_vacuum_level_from_the_clean_face's_in_r²SCAN_eV": 0.13}, "lines": [{"line": "Ga 2p3/2", "atom": "Ga1", "which_is": "Ga in Cl3GaH2HfO2, bonded to 2 O, and to 2 O of the surface", "atoms_like_it_with_itself": 1, "bond_lengths_ang": {"O": [1.89, 1.9], "surface O": [1.78, 1.8]}, "height_over_the_clean_face's_outermost_heavy_atom_ang": 0.7, "binding_energy_eV": {"r²SCAN": 1124.2, "HSE06": 1124.35, "PBEsol": 1123.97}, "shifts": [{"from": "free GaMe3's Ga bonded to 3 C", "eV": {"r²SCAN": 1.04, "HSE06": 1.19, "PBEsol": 0.89}, "initial-state_part_in_r²SCAN_eV": 1.14, "final-state_part_in_r²SCAN_eV": -0.1}], "in_r²SCAN": {"bader_charge_without_and_with_the_hole_e": [1.95, 2.36], "species'_gain_of_bader_electrons_with_the_hole": 0.34, "correction_for_the_hole's_images_already_included_eV": 2.2}}, {"line": "Hf 4f7/2", "atom": "Hf2", "which_is": "Hf in Cl3GaH2HfO2, bonded to 2 O and 3 Cl", "atoms_like_it_with_itself": 1, "bond_lengths_ang": {"O": [2.08, 2.12], "Cl": [2.3, 2.35, 2.38]}, "height_over_the_clean_face's_outermost_heavy_atom_ang": 3.2, "binding_energy_eV": {"r²SCAN": 23.61, "HSE06": 23.64, "PBEsol": 23.19}, "shifts": [{"from": "free HfCl4's Hf bonded to 4 Cl", "eV": {"r²SCAN": -0.66, "HSE06": -0.63, "PBEsol": -0.69}, "initial-state_part_in_r²SCAN_eV": -0.15, "final-state_part_in_r²SCAN_eV": -0.51}], "in_r²SCAN": {"bader_charge_without_and_with_the_hole_e": [2.46, 2.5], "species'_gain_of_bader_electrons_with_the_hole": 0.11, "correction_for_the_hole's_images_already_included_eV": 2.4}}, {"line": "Cl 2p3/2", "atom": "Cl3", "which_is": "Cl in Cl3GaH2HfO2, bonded to Hf", "atoms_like_it_with_itself": 3, "bond_lengths_ang": {"Hf": [2.38]}, "height_over_the_clean_face's_outermost_heavy_atom_ang": 2.6, "binding_energy_eV": {"r²SCAN": 205.22, "HSE06": 205.24, "PBEsol": 205.22}, "shifts": [{"from": "free HfCl4's Cl bonded to Hf", "eV": {"r²SCAN": -0.91, "HSE06": -0.91, "PBEsol": -0.92}, "initial-state_part_in_r²SCAN_eV": -0.33, "final-state_part_in_r²SCAN_eV": -0.58}], "in_r²SCAN": {"bader_charge_without_and_with_the_hole_e": [-0.65, 0.08], "species'_gain_of_bader_electrons_with_the_hole": 0.08, "range_of_the_like_atoms'_initial-state_shifts_from_this_one_eV": [-0.32, 0.09], "correction_for_the_hole's_images_already_included_eV": 2.36}}, {"line": "O 1s", "atom": "O4", "which_is": "O in Cl3GaH2HfO2, bonded to H, Ga and Hf", "atoms_like_it_with_itself": 1, "bond_lengths_ang": {"H": [0.99], "Ga": [1.89], "Hf": [2.08]}, "hydrogen_bonds": ["donated to O, 1.65 Å from the H"], "height_over_the_clean_face's_outermost_heavy_atom_ang": 1.6, "binding_energy_eV": {"r²SCAN": 538.18, "HSE06": 538.21, "PBEsol": 538.16}, "shifts": [{"from": "the substrate's own line", "eV": {"r²SCAN": 0.21, "HSE06": 0.25, "PBEsol": 0.22}, "initial-state_part_in_r²SCAN_eV": 0.57, "final-state_part_in_r²SCAN_eV": -0.36}, {"from": "free H2O's O bonded to 2 H", "eV": {"r²SCAN": -1.72, "HSE06": -1.69, "PBEsol": -1.74}, "initial-state_part_in_r²SCAN_eV": 1.15, "final-state_part_in_r²SCAN_eV": -2.87}], "in_r²SCAN": {"bader_charge_without_and_with_the_hole_e": [-1.3, -0.89], "species'_gain_of_bader_electrons_with_the_hole": 0.18, "correction_for_the_hole's_images_already_included_eV": 2.27}}, {"line": "O 1s", "atom": "O5", "which_is": "O in Cl3GaH2HfO2, bonded to H, Ga and Hf", "atoms_like_it_with_itself": 1, "bond_lengths_ang": {"H": [0.96], "Ga": [1.9], "Hf": [2.12]}, "height_over_the_clean_face's_outermost_heavy_atom_ang": 2.4, "binding_energy_eV": {"r²SCAN": 538.98, "HSE06": 539.0, "PBEsol": 538.94}, "shifts": [{"from": "the substrate's own line", "eV": {"r²SCAN": 1.0, "HSE06": 1.05, "PBEsol": 1.0}, "initial-state_part_in_r²SCAN_eV": 1.02, "final-state_part_in_r²SCAN_eV": -0.02}, {"from": "free H2O's O bonded to 2 H", "eV": {"r²SCAN": -0.92, "HSE06": -0.9, "PBEsol": -0.96}, "initial-state_part_in_r²SCAN_eV": 1.61, "final-state_part_in_r²SCAN_eV": -2.53}], "in_r²SCAN": {"bader_charge_without_and_with_the_hole_e": [-1.32, -0.82], "species'_gain_of_bader_electrons_with_the_hole": 0.16, "correction_for_the_hole's_images_already_included_eV": 2.32}}, {"line": "O 1s", "atom": "O6", "which_is": "surface O bonded to Si, and to Ga of the species", "atoms_like_it_with_itself": 2, "bond_lengths_ang": {"Si": [1.6], "species Ga": [1.8]}, "height_over_the_clean_face's_outermost_heavy_atom_ang": -0.3, "binding_energy_eV": {"r²SCAN": 537.05, "HSE06": 537.04, "PBEsol": 537.06}, "shifts": [{"from": "the substrate's own line", "eV": {"r²SCAN": -0.92, "HSE06": -0.91, "PBEsol": -0.88}, "initial-state_part_in_r²SCAN_eV": -0.45, "final-state_part_in_r²SCAN_eV": -0.47}], "in_r²SCAN": {"bader_charge_without_and_with_the_hole_e": [-1.48, -0.83], "range_of_the_like_atoms'_initial-state_shifts_from_this_one_eV": [0.0, 0.12], "correction_for_the_hole's_images_already_included_eV": 2.11}}], "agreement_of_the_functionals": {"shifts_whose_sign_they_agree_on": 8, "shifts_whose_sign_they_disagree_on": 0, "their_mean_span": "0.08 eV, or 8% of the shifts' mean size"}, "clean_face's_top_atoms'_binding_energies_in_r²SCAN_eV": ["O bonded to H and Si, 0.3 Å deep: 538.52", "O bonded to 2 Si, 1.3 Å deep: 538.13", "O bonded to 2 Si, 1.9 Å deep: 538.04", "O bonded to 2 Si, 2.9 Å deep: 537.98"], "structure": {"about": "In Å, with z along the outward normal. The atoms with lines are numbered, and the rest of the species and the slab's nearest atoms follow.", "cell_ang": [[12.857, 0.0, 0.0], [-2.052, 12.692, 0.0], [0.0, 0.0, 24.0]], "atoms": ["Ga1 0.00 0.00 0.00", "Hf2 -1.67 0.62 2.54", "Cl3 -3.56 1.91 1.92", "O4 -0.64 1.50 0.96", "O5 -0.29 -0.77 1.71", "O6 -1.45 -0.47 -0.95", "H -1.02 2.24 0.42", "H -0.39 -1.71 1.85", "Cl -2.86 -1.29 3.21", "Cl -0.75 1.54 4.44", "Si -1.75 -1.02 -2.43", "O -1.88 3.26 -0.55", "O 1.68 0.02 -0.58", "H -2.80 3.05 -0.31", "O -0.91 -2.38 -2.66", "O -1.28 0.10 -3.52", "O -3.30 -1.40 -2.68", "H -5.36 2.28 -0.16", "Si 2.02 0.68 -2.01", "O 0.69 1.54 -2.42", "Si -1.68 3.89 -2.05", "Si -0.49 1.51 -3.53", "O -5.25 2.83 -0.94", "O -0.39 4.85 -1.97"]}, "run_times": ["the ground state of a slab in VASP, in PBEsol and then r²SCAN and then HSE06, with its answer to a field (119 atoms): 1,027 s on 16 vCPUs (AMD EPYC).", "a core hole of a slab in VASP, in PBEsol and then r²SCAN and then HSE06, 6 runs (119 atoms): 602 to 1,565 s each on 16 vCPUs (AMD EPYC, Intel Xeon)."]}